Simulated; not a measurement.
{"formula": "SrBi2Ta2O9", "space_group": "Cmc2_1", "property": "point defect", "of": {"defect": "Sr on Bi's site"}, "method": {"name": "HSE06 supercell at one k-point, with the atoms relaxed from where r²SCAN left them after a search in PBEsol, and corrected for its size, with r²SCAN's changes of energy in a larger supercell of 252 atoms", "program": "VASP 6.6.1, with our DFT code for the band gap and the permittivities, and pydefect 0.10.1 for the correction", "known_error": "This sort of defect wasn't checked systematically, but donors' levels deeper than 0.1 eV were 0.3 eV from measured ones on average, and anion vacancies' 0.5 eV; those tests had no larger supercell and no relaxation in the hybrid."}, "notes": ["Charges from +3 to −1 were calculated, in a supercell of 112 atoms whose images lie 11.1 Å apart. There, at one mean-value k-point, away from Γ, VASP relaxed 34 defect structures with PBEsol, and then, with r²SCAN, the best at each charge that the defect held. A relaxation stops, often at its first step in the second functional, once it is predicted to gain under 4 meV more in the first or 8 meV in the second, and that gain is counted. One that runs out of steps may have up to 50 meV left. The size correction (after Kumagai and Oba) uses a static permittivity of 66 to 86 by axis.", "This Sr has no valence electron left to give once the defect's charge is −1, so at +3 the further holes are on the host's atoms, some of which may have formed a new bond. Only the nearest neighbours are listed, so longer bonds may be left out.", "In such a compound of Bi and Ta, HSE06's gap may be too wide as well as too narrow, and the levels' depths err with it."], "caution": "Some of these results are doubtful; see the notes after them.", "values": {"host_band_gap_eV": 3.77, "stable_charges": [3, -1], "further_charges_may_be_stable": true, "transition_levels": [{"charges": "+3/-1", "above_valence_band_eV": 1.06, "below_conduction_band_eV": 2.72}]}, "structure": {"cell": {"a": 25.136, "b": 5.553, "c": 5.558}, "sites": [["Sr", "4a", 0, 0.2479, 0], ["Bi", "8b", 0.1999, 0.2819, 0.0865], ["Ta", "8b", 0.0833, 0.2521, 0.4971], ["O", "4a", 0, 0.2068, 0.4828], ["O", "8b", 0.0675, 0.491, 0.7453], ["O", "8b", 0.0836, 0.0132, 0.2252], ["O", "8b", 0.1567, 0.317, 0.4772], ["O", "8b", 0.2502, 0.0203, 0.2954]], "relaxed_in": "r²SCAN", "starting_structure": "a measured one from the Crystallography Open Database"}, "ground_state": {"method": "r²SCAN", "program": "our DFT code", "energy_above_hull_meV_per_atom": 0, "magnetic_order": "none"}, "notes_on_the_results": {"notes": ["VASP then relaxed the perfect cell and six of the defect's structures in HSE06, on the same lattice. The perfect cell's atoms moved by up to 0.05 Å, which gained 0.14 eV, and the defect's structures were given the same moves beforehand. The valence-band top is the perfect cell's highest level, moved by r²SCAN's step from its k-point to the true top. The gap of 3.77 eV is HSE06's by our DFT code on r²SCAN's structure, plus the 0.02 eV by which relaxing widened it at the cell's k-point. These values leave out spin–orbit coupling, which narrows the ground state's gap by 0.02 eV.", "With r²SCAN, VASP also relaxed the states that are stable or nearly so in a larger supercell, of 252 atoms whose images lie 15.1 Å apart, and corrected them likewise. That changed their energies by 0.00 eV at +3, −0.03 eV at +1, −0.01 eV at 0 and −0.03 eV at −1. HSE06 wasn't run in that cell, and its energies at those charges are given the same changes.", "As the Fermi level rises through the gap, the defect's charge goes from +3 to −1. (+3/−1) lies 1.06 eV above the valence-band top and 2.72 eV below the conduction-band bottom. It takes more than one electron at once (negative U), and there the charge +2 lies 0.05 eV higher, +1 lies 0.06 eV higher and 0 lies 0.48 eV higher.", "Counting from the valence-band top, the study from r²SCAN's energies, in HSE06's gap of 3.75 eV on r²SCAN's structure, has (+3/−1) unsettled at 0.97 eV. Not all of that study's levels are settled.", "At a charge of −1, it has 7 O at 2.48 to 3.01 Å, where Bi had 6 O at 2.14 to 2.71 Å, and lies 0.3 Å off the site. At a charge of +3, it has 7 O at 2.46 to 2.67 Å, where Bi had 6 O at 2.14 to 2.71 Å, and lies 0.9 Å off the site, and one O atom has moved 1.9 Å off its site.", "At a charge of +1 it can rearrange, but the best such structure that was found misses being stable by 0.06 eV where it comes nearest: it has 8 O at 2.43 to 2.94 Å, where Bi had 6 O at 2.14 to 2.71 Å, and lies 0.7 Å off the site, and one O atom has moved 1.3 Å off its site.", "The defect's own relaxation in HSE06 gained 0.13 eV at +3, 0.15 eV at +2, 0.07 eV at +1, 0.04 eV at 0 and 0.03 eV at −1.", "The following capture's numbers are only for information, and aren't settled, since one of its two states isn't counted as stable. At a charge of 0 the defect can capture an electron from the conduction-band bottom, which frees 3.19 eV. The atoms then move, by 4.3 amu^½ Å in mass-weighted distance, and give 0.98 eV to phonons, so the emission peaks at 2.21 eV. Of that relaxation, 0.28 eV is the correction for the cell's size, mostly for the ions' polarisation beyond it. The motion and its forces are only those within the cell. By the forces that set off that motion, the phonons' mean energy is 63 meV, and so the Huang–Rhys factor is 16. That makes the band 0.59 eV wide at half its height in the cold, and 0.64 eV at 300 K. The two states' parabolas cross 1.2 eV up, which is the classical barrier to capture without light. Any error in HSE06's gap passes into these energies. This capture is at the level (0/−1), 0.58 eV above the valence-band top and 3.19 eV below the conduction-band bottom. That isn't among the levels above, since the state at a charge of 0 misses being stable by 0.48 eV where it comes nearest. In that state, with one unpaired electron and 75% of the atoms' spin on three O and one Bi, it has 7 O at 2.49 to 2.92 Å, where Bi had 6 O at 2.14 to 2.71 Å, and lies 0.4 Å off the site.", "The remaining notes are on the crystal's structure and ground state.", "Without spin–orbit coupling, a wide gap in r²SCAN of an oxide of Bi is typically within about 10% of the measured edge of absorption."]}, "run_times": {"this_property": ["Our DFT code, r²SCAN single point (28 atoms, 36 k-points): 13 s on 4 vCPUs (AMD EPYC).", "Our DFT code, HSE06 single point with band energies (28 atoms, 36 k-points, bands at 3 k-points): 3.7 min on 16 vCPUs (AMD EPYC).", "Our DFT code, r²SCAN single point with band energies (28 atoms, 72 k-points, bands at 4 k-points): 10 s on 16 vCPUs (AMD EPYC).", "Our DFT code, r²SCAN DFPT Γ-point phonons, permittivity and Born charges with their ground state (28 atoms, 48 k-points, further k-points of its own for the field's response): 2.9 min on 16 vCPUs (AMD EPYC).", "pydefect, finite-size charge corrections, 53 runs: 2 to 6 s each on 4 vCPUs, summing to 2.4 min.", "Its runs, timed or not, include those on the perfect crystal, and the semilocal search for the defect's structures."]}}